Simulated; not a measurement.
{"formula": "Ti3Nb2Pd", "space_group": "P4/mmm", "property": "magnetic ground state among collinear orders", "method": {"name": "r²SCAN", "program": "dft", "known_error": "On metals with no moment on V to Ni or in an f shell in our tests, it told rightly whether a magnet has a net moment or is an antiferromagnet in 4 of 7, gave moments to 7 of 18 that have no magnetic order, and made weak magnets' moments several times too large. Its competing phases and elements may have used any of our builds. Put on one zero, their energies agreed within 0.13 meV per atom in nine of ten, but about one magnetic run in fifty ended in another state."}, "notes": ["The moments are spins alone, and a site's is that within a sphere whose radius is about 0.4 of its atom's shortest bond.", "A label such as Ti1 counts that element's sites, in the structure's order."], "caution": "Some of these results are doubtful; see the notes after them.", "structure": {"cell": {"a": 3.211, "c": 9.795}, "sites": [["Ti", "1a", 0, 0, 0], ["Ti", "2g", 0, 0, 0.3384], ["Nb", "2h", 0.5, 0.5, 0.1707], ["Pd", "1d", 0.5, 0.5, 0.5]], "relaxed_in": "r²SCAN", "starting_structure": "a calculated one from the Alexandria database"}, "values": {"magnetic_order": "antiferromagnetic", "kind_of_order_is_decided_in_this_method": true, "net_moment_μB_per_formula_unit": 0.0, "site_moments_μB": {"Ti1": [0.74, -0.74], "Ti2": [0.41, -0.41]}, "list_of_orders": [{"order": "the ground state's order (spins opposed in all of the Ti2–Ti2 pairs at 3.17 Å and all of the Ti1–Ti1 pairs at 3.20 Å)", "energy_meV_per_magnetic_atom": -4.4}, {"order": "spins opposed in none of the Ti2–Ti2 pairs at 3.17 Å and all of the Ti1–Ti1 pairs at 3.20 Å", "energy_meV_per_magnetic_atom": -4.2}, {"order": "no moments", "energy_meV_per_magnetic_atom": 0}]}, "ground_state": {"method": "r²SCAN", "program": "dft", "energy_above_hull_meV_per_atom": 50}, "notes_on_the_results": {"notes": ["By their coarse meshes of k-points, the list's energies can be several meV off.", "Spins are opposed in all of the Ti2–Ti2 pairs at 3.17 Å and in all of the Ti1–Ti1 pairs at 3.21 Å. DFT often gives a metal weak moments that the real one lacks, so this one's may not be real.", "This is the lowest state found from 13 collinear starts. The list's distances and energies, per Ti, are from rougher runs with fewer k-points, on the structure relaxed from parallel spins. With the two compared states relaxed and with the full k-points, this state lies 5.9 meV per Ti below the state without moments."]}}